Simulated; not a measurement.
{"step": "cyclo[C(CH)CCCHCH]* → CHCCHCHCC*", "face": "IrSi(011)", "about": "Part of a network of reactions for the thermal atomic layer deposition of IrSi on itself. The slab was cut from the crystal at rev-vdW-DF2's lattice (a = 5.556, b = 3.295, c = 6.265 Å), and is 7.4 Å thick, with its lowest 50% of atoms held and Si outermost. In rev-vdW-DF2 it had the lowest surface energy, by only 1 to 3%, of 38 endings of 9 low-index faces that aren't polar, each in its smallest cell, at chemical potentials midway between those of the film's equilibria with its two neighbouring solids. In rev-vdW-DF2's tests of this slab with Cl, CO and an adatom, a finer k-mesh than the energies' moved an energy of adsorption by up to 0.03 eV (1.6%), and more held layers by 0.07 eV (4.1%), where the percentages are of those energies' mean size.", "method": "Plane-wave PAW DFT in our DFT code. rev-vdW-DF2 made the structures and vibrations, from starts that learned potentials proposed, and r²SCAN+rVV10, optB88-vdW and RPBE are single points on those structures. optB88-vdW is close kin to rev-vdW-DF2, so their agreement shows little, and RPBE has no dispersion, so it binds large fragments too weakly. A star marks what is adsorbed. Each fragment is alone in its cell on a clean face, where a film that grows is crowded and rough. Energies are electronic, with no zero-point energy unless they say so. The slab is Ir48Si48, with its lowest 48 atoms held, in a cell of 1.57 nm² by 25 Å, with a dipole correction. Its k-mesh is 2×2 shifted for structures and 2×2 shifted for energies, which are extrapolated from a Gaussian smearing of 0.2 eV. Each energy had a search for lower electronic states. rev-vdW-DF2's also tested for a magnet, and the other methods have spin only where it found one. Wavenumbers are with the slab held still, so by the reduced mass the stretch of a bond to one of its atoms is too low, by up to about half where that atom is much the lighter. Reactants and products are each at their lowest found, and apart, from runs that aren't among those timed here. Atoms count as bonded within 1.22 times the sum of their covalent radii plus 0.1 Å, and hollows of different stacking aren't told apart.", "search": "The learned potential PET-MAD began 18 scans and 40 guesses with the bonds half made, and refined the lowest, which it also tried at 24 other places. Another learned potential climbed from 32 copies of the lowest tops. DFT tried 3 of the lowest paths, and a lower one may exist. Moves between sites and conformers are taken to be faster than the step. One calculator jumped between all these structures, which is the likely cause of any warning on its trajectory's energy.", "known_errors": ["Against 15 barriers of small molecules on Ru, Rh, Ir and NiAl, derived from measurements (three are those of functionals that match molecular beams, one of them RPBE), the mean absolute error was 0.41 eV (46% of the mean size) in rev-vdW-DF2, 0.50 (55%) in r²SCAN+rVV10, 0.35 (39%) in optB88-vdW and 0.16 (18%) in RPBE. On average rev-vdW-DF2 put the 7 from the gas 0.56 eV (77%) too low, the 5 splittings on the surface 0.29 eV (31%) too low and the 3 recombinations 0.28 eV (22%) too high. In rev-vdW-DF2, 29 differences between them of over 0.2 eV (0.87 on average) were 58% off, and 86% had the right sign. So rev-vdW-DF2 missed our pass mark (0.2 eV and 25%, with differences under 50% off and 85% right in sign). RPBE met it. Trends between faces are barely tested. No measured case had a halogen, a precursor or a large ligand, or was on Mo or a silicide.", "A random 162 steps were searched again on PET-MAD alone, about three times as hard and from another seed. In rev-vdW-DF2 its top was over 0.1 eV lower (about 14% of a typical barrier) in 24, and that much higher in 11. Only 10 of the lower ones were converged saddles that lead to the products, and those were at most 0.5 eV lower.", "As a test of the program alone, VASP made r²SCAN+rVV10 single points on the same structures for 1099 steps of smaller fragments without spin. Its barriers differed from our DFT code's by a mean 0.004 eV (0.6% of their mean size), and by at most 0.03."], "outcome": "The top is a saddle that was converged on DFT's forces, with a negative curvature along its mode. DFT relaxations from its two sides gave the structures before and after it. Those could stop at 0.05 eV/Å, so either may be a shelf and no true minimum.", "top_above_the_reactants_eV": {"rev-vdW-DF2": 1.98, "r²SCAN+rVV10": 2.17, "optB88-vdW": 1.89, "RPBE": 1.78, "range": "0.39 eV, 20% of their mean size (0.28 eV without RPBE)"}, "reaction_energy_eV": {"rev-vdW-DF2": 1.27, "r²SCAN+rVV10": 1.1, "optB88-vdW": 1.36, "RPBE": 1.28, "range": "0.26 eV, 21% of their mean size (0.26 eV without RPBE)", "signs": "agree"}, "rates": {"about": "By transition-state theory, at kT/h over the highest in free energy of the top and the two sides, with no tunnelling, diffusion or count of equivalent paths. Where two fragments meet, a constant is per site, and is to be multiplied by both coverages. The adsorbate's atoms vibrate harmonically on a rigid slab, with imaginary modes and those under 50 cm⁻¹ raised to that, which understates the entropy of what is loosely bound.", "°C": [200, 300, 400], "forward": {"rev-vdW-DF2_zero_point_change_to_the_top_eV": -0.1, "rev-vdW-DF2_prefactor_over_the_top_at_300_°C_per_s": "2.3e+13", "log10_rate_constant_per_s": {"rev-vdW-DF2": [-6.8, -3.2, -0.7], "r²SCAN+rVV10": [-8.8, -4.9, -2.1], "optB88-vdW": [-5.8, -2.4, 0.0], "RPBE": [-4.7, -1.4, 0.8], "range": [4.1, 3.5, 2.9], "range_without_RPBE": [3.0, 2.5, 2.1]}}, "backward": {"rev-vdW-DF2_zero_point_change_to_the_top_eV": -0.05, "rev-vdW-DF2_prefactor_over_the_top_at_300_°C_per_s": "2.4e+13", "log10_rate_constant_per_s": {"rev-vdW-DF2": [6.2, 7.5, 8.5], "r²SCAN+rVV10": [2.5, 4.5, 5.8], "optB88-vdW": [8.3, 9.2, 9.9], "RPBE": [8.5, 9.4, 10.1], "range": [6.0, 4.9, 4.3], "range_without_RPBE": [5.8, 4.7, 4.1]}}}, "in_rev-vdW-DF2": {"apart": {"cyclo[C(CH)CCCHCH]*": "C to 1 Si; C to 2 Ir; C to 1 Ir and 1 Si", "CHCCHCHCC*": "C to 2 Ir and 1 Si; C to 1 Ir and 1 Si; C to 1 Ir; C to 1 Si"}, "along_the_path": {"before": {"eV_against_the_top_on_the_structures_mesh": -1.98, "parting_C3–C4_Å": 1.48, "bonded": "C to 1 Si; C to 2 Ir; C to 1 Ir and 1 Si"}, "top": {"eV_against_the_top_on_the_structures_mesh": 0.0, "parting_C3–C4_Å": 2.33, "bonded": "C to 1 Si (×2); C to 2 Ir"}, "after": {"eV_against_the_top_on_the_structures_mesh": -0.08, "parting_C3–C4_Å": 2.75, "bonded": "C to 1 Si (×2); C to 2 Ir and 1 Si"}}, "at_the_top": {"bonds_to_the_slab_Å": {"C1–Si(s)": [1.91], "C4–Ir(s)": [2.01, 2.03], "C5–Si(s)": [1.94]}, "own_bonds_Å": {"C1–H2": 1.1, "C1–C3": 1.32, "C4–C5": 1.41, "C5–C6": 1.38, "C6–H7": 1.09, "C3–C8": 1.36, "C6–C8": 1.42, "C8–H9": 1.1}, "bader_charge_e": -1.4, "bader_charges_e": {"C1": -0.54, "H2": 0.08, "C3": -0.22, "C4": -0.33, "C5": -0.57, "C6": 0.02, "H7": 0.05, "C8": 0.06, "H9": 0.06}, "work_function_eV": {"clean": 4.95, "with_it": 4.51}, "d_band_centre_of_the_bonded_atoms_when_clean_eV": -2.11, "largest_move_of_a_slab_atom_Å": 0.27, "wavenumbers_cm-1": "295i 68 172 203 289 318 326 376 440 551 562 622 699 752 821 877 959 1053 1088 1121 1289 1361 1425 1717 2994 3033 3093", "structure_Å": "C1 0.00 0.00 2.02; H2 0.39 0.78 2.69; C3 0.01 -1.27 2.41; C4 0.54 -2.73 0.67; C5 0.75 -3.79 1.57; C6 0.40 -3.62 2.90; H7 0.43 -4.42 3.63; C8 -0.09 -2.33 3.25; H9 -0.69 -2.21 4.16; Si(s) -0.54 0.49 0.26; Ir(s) 1.75 -2.76 -0.95; Ir(s) -0.82 -1.87 -0.53; Si(s) 1.49 -5.01 0.26"}}, "run_times": ["a search for a fragment's poses with the learned potential PET-MAD (105 atoms): 591 s on 16 vCPUs (AMD EPYC).", "a search for a step's saddles with the learned potential PET-MAD (105 atoms): 1,512 s on 16 vCPUs (Intel Xeon).", "rev-vdW-DF2 search for a saddle and its ends in our DFT code, with the learned potential PET-MAD choosing the steps, 2 runs (105 atoms): 1,480 to 1,499 s each on 16 vCPUs (AMD EPYC, Intel Xeon).", "rev-vdW-DF2 relaxation of a slab in our DFT code (96 atoms): 55 s on 16 vCPUs (AMD EPYC).", "rev-vdW-DF2 single point on a slab in our DFT code, with a search for lower electronic states, 3 runs (96 to 105 atoms): 29 to 502 s each on 16 vCPUs (AMD EPYC, Intel Xeon).", "r²SCAN+rVV10 single point on a slab in our DFT code, with a search for lower electronic states, 2 runs (96 to 105 atoms): 116 to 173 s each on 16 vCPUs (AMD EPYC).", "optB88-vdW single point on a slab in our DFT code, with a search for lower electronic states, 2 runs (96 to 105 atoms): 31 to 41 s each on 16 vCPUs (AMD EPYC).", "RPBE single point on a slab in our DFT code, with a search for lower electronic states, 2 runs (96 to 105 atoms): 21 to 34 s each on 16 vCPUs (AMD EPYC).", "searches for saddles and their ends with a learned potential, and not DFT (105 atoms): 35 s on one shared H100.", "rev-vdW-DF2 force constants of an adsorbate by finite differences in our DFT code, 2 runs (105 atoms): 644 to 732 s each on 16 vCPUs (AMD EPYC, Intel Xeon)."]}